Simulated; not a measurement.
{"formula": "Li4Cd", "space_group": "C2/m", "property": "plasma frequency and Fermi velocity", "method": {"name": "r²SCAN", "program": "The DFT code and BoltzTraP2 26.3.1", "known_error": "In our tests on 28 metals, its plasma frequencies missed the measured ones by 13% in the median and were mostly too high, most of all in the magnets Fe and FeSn, at 1.7 and 2.6 times the measured."}, "notes": ["BoltzTraP2 interpolated the bands from 614 irreducible k-points. The sums over the Fermi surface are at 300 K, without spin–orbit coupling. The plasma frequency is Drude's, unscreened. All electrons are taken to have one mean free path λ, which isn't calculated. Correlations that make electrons heavier are left out.", "The remaining notes are on the crystal's structure and ground state.", "The crystal's structure is within 0.1 Å of space group I4/m."], "structure": {"cell": {"a": 9.349, "b": 4.262, "c": 6.608, "beta": 134.71}, "sites": [["Li", "4i", 0.2072, 0, 0.6041], ["Li", "4i", 0.3966, 0, 0.1892], ["Cd", "2a", 0, 0, 0]], "relaxed_in": "r²SCAN", "starting_structure": "a calculated one from the Alexandria database"}, "values": {"plasma_frequency_eV": 6.33, "rms_fermi_velocity_1e5_m_per_s": 8.59, "resistivity_times_mean_free_path_1e-16_ohm_m2": 10.9, "lowest_plasma_frequency_eV": 6.26, "highest_plasma_frequency_eV": 6.46, "resistivity_times_mean_free_path_along_best_axis_1e-16_ohm_m2": 10.4, "resistivity_times_mean_free_path_along_worst_axis_1e-16_ohm_m2": 11.2}, "ground_state": {"method": "r²SCAN", "program": "dft", "energy_above_hull_meV_per_atom": 0, "magnetic_order": "none"}, "notes_on_the_results": {"notes": ["The plasma frequency is 6.46 eV along b, 6.27 at 6° from the normal to the bc plane and 6.26 at 6° from c, with a root mean square of 6.33. On their own k-mesh, these sums have 0.39 states per eV and atom at the Fermi level.", "The resistivity times λ is 10.4 × 10⁻¹⁶ Ω m² along b, 11.1 along c and 11.2 normal to the bc plane, with a harmonic mean of 10.9."]}, "run_times": {"this_property": ["r²SCAN single point with band energies, 2 runs (5 atoms, 500 k-points): 15 s (bands at 320 k-points) and 16 s (bands at 216 k-points) on 4 vCPUs (Intel Xeon).", "r²SCAN single point with band energies (5 atoms, 500 k-points, bands at 614 k-points): 9 s on 16 vCPUs (Intel Xeon).", "BoltzTraP2, band interpolation and Boltzmann transport, 2 runs (5 atoms, 4 bands): 13 s (216 irreducible k-points) and 13 s (614 irreducible k-points) on 4 vCPUs (Intel Xeon).", "Together these used 6.2 vCPU-minutes."]}}